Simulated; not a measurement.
{"formula": "VSe2", "space_group": "P2_1/m", "property": "the optical frequencies, with the atoms that move in each", "method": {"name": "lattice dynamics at Γ, starting from the crystal as relaxed in revPBE", "program": "our DFT code", "run_in": "revPBE", "as_run": ["Our DFT code calculated the vibrations at Γ by perturbation theory in revPBE, for the relaxed crystal, in its magnetic order."], "in_general": "The harmonic frequencies at the zone centre of the primitive cell are calculated in the ground state's own method and magnetic order, for a metal or an insulator. They leave out the longitudinal shift, anharmonicity and the rest of the zone, so they can't show that a crystal is stable. Against 15 or more crystals' measurements, r²SCAN's and HSE06's highest frequency was typically 2 or 3% off, more if soft. Our DFT code gives the force constants, or VASP the forces on displaced atoms, from which our own scripts take them. The scripts impose the crystal's symmetry and the acoustic sum rule, and find the modes.", "caveats": ["The ground state's runs didn't search the filling of the open d or f shell, so a state of lower energy, perhaps with a gap, may have been missed."]}, "notes": ["Our DFT code calculated the vibrations at Γ by perturbation theory in revPBE, for the relaxed crystal, in its magnetic order."], "caution": "Some of these results are doubtful; see the notes after them.", "values": {"lowest_optical_vibration_at_Γ_in_cm⁻¹": 104, "highest_vibration_at_Γ_without_the_longitudinal_shift_in_cm⁻¹": 327}, "structure": {"cell": {"a": 5.883, "b": 3.38, "c": 9.418, "beta": 101.26}, "sites": [["V", "2e", 0.2368, 0.25, 0.4992], ["Se", "2e", 0.6347, 0.25, 0.6664], ["Se", "2e", 0.8608, 0.25, 0.3251]], "relaxed_in": "revPBE", "starting_structure": "a calculated one from the Materials Project"}, "notes_on_the_results": {"notes": ["Optical vibrations at Γ in cm⁻¹, each with the element that has the largest share of its kinetic energy: 104 (75% Se), 110 (69% Se), 125 (65% Se), 134 (91% Se), 138 (94% Se), 140 (99% Se), 141 (60% V), 158 (52% Se), 170 (75% V), 173 (80% Se), 185 (92% Se), 195 (98% Se), 226 (60% V), 269 (72% V), 327 (75% V).", "Each element's frequency in cm⁻¹, if one of its atoms moved in every primitive cell, all in step, with the other atoms held, as a root mean square over sites and directions: V 197 and Se 150. That leaves out the forces between an atom and its own copies, the nearest 3.4 Å away, so an atom that moved alone could be far faster. The root mean square of all the frequencies at Γ, with the three acoustic ones as zero, is 167 cm⁻¹."], "on_the_method": {"caveats": ["Its layers, chains or molecules are all but unbound in this functional, so its volume probably depends on where the relaxation stopped."]}}, "run_times": {"this_calculation": ["Our DFT code, revPBE DFPT Γ-point phonons with their ground state (12 atoms, 240 k-points, spin-polarised): 43 min on 16 vCPUs (AMD EPYC)."]}}